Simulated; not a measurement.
{"formula": "K6HgS4", "space_group": "P6_3mc", "property": "relaxed structure and formation energy", "method": {"name": "r²SCAN+rVV10", "program": "dft", "known_error": "On compounds with a large volume per atom in our tests, it missed measured formation enthalpies by 0.06 eV per atom and volumes by 1.7% on average. Its competing phases and elements may have used one too. Put on one zero, their energies agreed within 0.13 meV per atom in nine of ten, but about one magnetic run in fifty ended in another state."}, "notes": ["A learned potential took the relaxation's first steps, and DFT finished it. No distortion of lower symmetry was looked for, except any that an order of spins or orbitals brings, so the crystal may be unstable against one.", "The values with spin–orbit coupling rest on a further run, with no atom moved. All the others leave it out.", "The hull is built from a list of measured and predicted phases of these elements, in the same method. Most of those were relaxed by a learned potential and then loosely by DFT, which in a few left the potential's cell as it was.", "A label such as K1 counts that element's sites, in the structure's order.", "Our list of phases has no other structure of this formula, so none was compared.", "The gap in r²SCAN+rVV10 is typically 20 to 30% too narrow, by our tests."], "structure": {"cell": {"a": 9.967, "c": 7.567}, "sites": [["K", "6c", 0.1489, 0.8511, 0], ["K", "6c", 0.4731, 0.5269, 0.3257], ["Hg", "2b", "1/3", "2/3", 0.7007], ["S", "2b", "1/3", "2/3", 0.0481], ["S", "6c", 0.1897, 0.8103, 0.5983]], "relaxed_in": "r²SCAN+rVV10", "before_relaxation": {"source": "a measured one from the Crystallography Open Database", "space_group": "P6_3mc", "cell": {"a": 9.98, "c": 7.64}, "sites": [["K", "6c", 0.147, 0.853, 0], ["K", "6c", 0.472, 0.528, 0.328], ["Hg", "2b", "1/3", "2/3", 0.704], ["S", "2b", "1/3", "2/3", 0.036], ["S", "6c", 0.191, 0.809, 0.599]]}}, "values": {"formation_energy_eV_per_atom": -1.179, "energy_above_hull_meV_per_atom": 0, "cohesive_energy_eV_per_atom": 2.87, "band_gap_eV": 2.01, "gap_is_direct": true, "least_direct_gap_eV": 2.01, "density_g_per_cm3": 2.87, "volume_Å3_per_atom": 29.59, "magnetic_order": "none", "formation_energy_with_spin_orbit_eV_per_atom": -1.182, "band_gap_with_spin_orbit_eV": 1.99, "least_direct_gap_with_spin_orbit_eV": 1.99, "dimensions_of_bonding": 3, "is_polar": true, "nearest_neighbours_Å": {"Hg–S": 2.6, "K–S": 3.08}, "neighbours": {"K1": "4 S (2 at 3.08, 1 at 3.12 and 1 at 3.20 Å) [KS₄, with angles of 83, 106, 108 and 134°]", "K2": "6 S (3 at 3.20, 2 at 3.46 and 1 at 3.74 Å), 2 Hg at 3.47 and 3.73 Å and 2 K at 3.52 Å [KS₆ octahedron, uneven bonds, angles 71 to 98°]", "Hg": "4 S (3 at 2.60 and 1 at 2.63 Å) [HgS₄ tetrahedron]", "S1": "1 Hg at 2.63 Å and 9 K (6 at 3.20 and 3 at 3.74 Å)", "S2": "1 Hg at 2.60 Å and 7 K at 3.08 to 3.46 Å"}, "lowest_mixture_of_other_formulas": [{"formula": "K2S", "space_group": "Fm-3m", "share_of_atoms": 0.545, "formation_energy_eV_per_atom": -1.27, "structure_is_from": "the Materials Project"}, {"formula": "K2HgS2", "space_group": "Pbcm", "share_of_atoms": 0.455, "formation_energy_eV_per_atom": -1.005, "structure_is_from": "the Materials Project"}], "energy_above_that_mixture_meV_per_atom": -29}, "measured": ["Measured at an unlisted temperature: a = 9.980 Å and c = 7.640 Å (Sommer et al., Die Naturwissenschaften, 1976; COD 9009861). The relaxed volume is 1.2% smaller. In the measured cell, the relaxed fractional coordinates put every atom within 0.10 Å of its measured place.", "Measured: volume 29.95 Å³/atom (diffraction)."], "notes_on_the_results": {"notes": ["The formation energy is relative to bcc K, solid Hg and orthorhombic S₈.", "The relaxed crystal is itself among the listed phases, one from the Materials Project, and the Materials Project or the COD lists a sample in its space group.", "No moments survive from a start with parallel spins.", "The band gap is direct, at Γ."]}, "run_times": {"relaxation_and_ground_state": ["r²SCAN+rVV10 single point, 2 runs (22 atoms): 14 s (12 k-points) and 43 s (3×3×3 k-mesh, spin-polarised) on 4 vCPUs (AMD EPYC).", "r²SCAN+rVV10 single point (22 atoms, 80 k-points): 14 s on 16 vCPUs (AMD EPYC).", "r²SCAN+rVV10 relaxation (22 atoms, 3×3×3 k-mesh, 5 steps): 15 s on 16 vCPUs (AMD EPYC).", "r²SCAN+rVV10 single point with band energies (22 atoms, 3×3×3 k-mesh, bands at 40 k-points): 29 s on 16 vCPUs (AMD EPYC).", "r²SCAN+rVV10 single point with band energies (22 atoms, 3×3×3 k-mesh, bands at 4 k-points): 31 s on 4 vCPUs (AMD EPYC).", "r²SCAN+rVV10+SOC single point with band energies (22 atoms, 12 k-points, bands at 10 k-points): 34 s on 16 vCPUs (AMD EPYC).", "Together these used 30 vCPU-minutes."]}}